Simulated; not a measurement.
{"formula": "BaCuScTe2S", "space_group": "Cmcm", "property": "spin–orbit splittings at the band edges", "method": {"name": "r²SCAN with spin–orbit coupling", "program": "dft", "known_error": "In our tests on 11 semiconductors with no atom heavier than tellurium, r²SCAN's split-off energies were typically 5% under the measured ones (in Carrier and Wei, arXiv:cond-mat/0403409), while its gaps are usually too narrow, and its spin splittings have had only one test against measurement (Sakano et al., arXiv:1205.3005)."}, "notes": ["The bands, and so the gap, were made self-consistent with spin–orbit coupling, with no atom moved.", "The crystal has an inversion, which with time reversal keeps every level twofold, so no band's spins are split.", "Coordinates of k are in the reciprocal axes of the conventional cell.", "The remaining notes are on the crystal's structure and ground state.", "r²SCAN+rVV10 puts Cu's and Ag's filled d levels too high, so such a compound's gap is typically 0.6 to 1.1 eV too narrow, and can close.", "With spin–orbit coupling a gap in r²SCAN+rVV10 is usually too narrow, so it needn't be nearer the real one than the gap without."], "caution": "Some of these results are doubtful; see the notes after them.", "structure": {"cell": {"a": 4.144, "b": 14.528, "c": 10.348}, "sites": [["Ba", "4c", 0, 0.2747, 0.25], ["Cu", "4c", 0, 0.5209, 0.25], ["Sc", "4a", 0, 0, 0], ["Te", "8f", 0, 0.3647, 0.5562], ["S", "4c", 0, 0.9433, 0.25]], "relaxed_in": "r²SCAN+rVV10", "starting_structure": "a calculated one from the Open Quantum Materials Database"}, "values": {"r²SCAN_gap_without_the_coupling_eV": 0.54, "r²SCAN_gap_with_the_coupling_eV": 0.43, "valence_top_at": "Γ", "conduction_bottom_at": "zone-boundary point k = (0, 1, 0)", "valence_spin_splitting_meV": 0, "valence_spin_splitting_coefficient_α_eV_Å": 0, "conduction_spin_splitting_meV": 0, "conduction_spin_splitting_coefficient_α_eV_Å": 0}, "ground_state": {"method": "r²SCAN+rVV10", "program": "dft", "energy_above_hull_meV_per_atom": 24, "magnetic_order": "none"}, "notes_on_the_results": {"notes": ["Without the coupling, the valence edge at Γ has three levels within 207 meV. With it, the second pair of levels there lies 140 meV lower than the first, and the third 427 meV lower. The closest fit to one threefold level has a split-off energy of 327 meV. That doesn't count as a value, since without the coupling another level lies only 278 meV beyond them, and may be among those pairs.", "Without the coupling, the conduction edge isn't a threefold level that lies clear of the other bands, so it gets no split-off energy."]}, "run_times": {"this_property": ["r²SCAN single point, 2 runs (12 atoms): 11 s (48 k-points) and 18 s (144 k-points) on 4 vCPUs (AMD EPYC).", "r²SCAN single point with band energies (12 atoms, 96 k-points, bands at 99 k-points): 17 s on 16 vCPUs (AMD EPYC).", "r²SCAN single point with band energies (12 atoms, 96 k-points, bands at 8 k-points): 20 s on 4 vCPUs (AMD EPYC).", "r²SCAN+SOC single point with band energies (12 atoms, 81 k-points, with a search for the band edges over many further k-points): 27 s on 16 vCPUs (AMD EPYC).", "Together these used 15 vCPU-minutes."]}}